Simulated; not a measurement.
{"material": "amorphous SiO₂/largely crystalline HfO₂ with an oxide layer of 75% Sn and 25% Tc", "family": "dipole layers between amorphous silica and largely crystalline hafnia", "design": {"dopant": "Tc", "codopant": "Sn", "share": 75}, "added_cations_1e14_per_cm2": {"Sn": 5.44, "Tc": 1.81}, "method": "Learned potentials made this structure. NEP89 quenched the two films, and PET-MAD relaxed them, and then, with every mass set to 25 u, melted the middle of the stack at 5000 K, held it at 3200 K for 4.5 ps, cooled it to 1400 K in 9 ps and then to 100 K, and relaxed it. r²SCAN at 500 eV (PAW, Γ point, dipole correction) then relaxed it for up to 12 steps, towards 0.12 eV/Å. Atoms tagged 0 stayed where the potentials put them, and those tagged 2 moved as one body. The undoped stacks' and crystalline oxides' values were calculated beforehand in the DFT code, with the same PAW files. A threshold shift is the vacuum step of a blank, which is the same stack with a layer of HfO₂, less this stack's. In trials with Tc alone, no chain of bonds joined the silica to the hafnia in 8 of 11 cells. The shift of such a cell is that of two separate faces with the oxide between them, and not of a bonded gate stack.", "check_against_measurements": "This method missed its check: for six elements, differences between mean shifts were 0.32 V off, where 0.25 was allowed and predicting no change gives 0.44. That supports a large change's direction, and not its size. The other quantities are unchecked. No measured shift was compared for Sn. No measured shift was compared for Tc.", "limits": "There is no silicon channel, gate metal or fixed charge, and the layer was put at the interface by hand. The potentials have no explicit long-range electrostatics. PET-MAD's energies favour large dipoles more than r²SCAN's do, so it probably exaggerates differences between layers. The slab's free faces can set its gap. The melt's height is fixed by an assumed volume for each oxide, which the added thickness mostly repeats.", "note": "This is one small glass. Its step scatters from glass to glass by 0.6 to 1.2 V, depending on the layer, so only the mean of many is a prediction. A state's shares are as the DFT code divides it among the atoms, and another division would give other shares.", "zero_of_the_shifts": "The blank only adds HfO₂ to HfO₂, which should shift nothing, yet its vacuum step lies 0.26 ± 0.05 V from that of the stack with no layer, for an unknown cause. So the zero of these shifts is unsure by about that much, and those from the blank were mostly more negative than the measured ones.", "threshold_shift_of_all_cells_V": {"mean": 0.016, "standard_error": 0.079, "cells": 110, "mean_from_the_stack_with_no_layer": 0.303}, "r2SCAN": {"vacuum_step_hafnia_less_silica_eV": -1.125, "slab_gap_eV": 0.978, "highest_filled_state_shares": {"O": 0.96, "Si": 0.0, "Hf": 0.04, "Sn": 0.0, "Tc": 0.0}, "lowest_empty_state_shares": {"O": 0.47, "Si": 0.0, "Hf": 0.02, "Sn": 0.05, "Tc": 0.47}, "threshold_shift_V": 0.209, "largest_force_left_eV_per_angstrom": 0.076, "dopants": {"Sn": {"effective_coordination_number": 4.61, "oxygen_bond_angstrom": 2.003, "share_of_its_oxygens_on_Si": 0.29, "share_of_its_oxygens_on_Hf": 0.38}, "Tc": {"effective_coordination_number": 4.4, "oxygen_bond_angstrom": 1.769, "share_of_its_oxygens_on_Si": 0.0, "share_of_its_oxygens_on_Hf": 0.67}}, "Si_O_Si_bridges": 44, "oxygens_on_one_Si": 8, "O_O_bonds": 0}, "structure_from_the_learned_potentials": {"cell_angstrom": [10.5, 10.5, 31.0], "elements": "O O O O O O O O O O Si O O Si O Si O Si Si Si O O Si O Si Si O O O O O O O O O Si Si Si Si O O O O Si Si Si Si O O O O O O Si O Si Si Si O Si Si O O O Si O O O O O O O O O Hf O O Hf O O O O Hf Hf O Hf Hf O O O O O O O Hf Hf Hf O O O Hf O O O O Hf O O O O O Hf Hf O O O O Hf O O O Hf Hf O O Hf Hf O O O Hf O Hf O O Hf Hf O Hf O Hf O O O O O Sn O O Sn O Sn Tc O Tc O O O Sn O O O O O O O Sn O O Sn O", "tags": "111111010110011001101100110001111110100000001100101011010100010101000000212212122222111121121111122112211112221212222211212122112222211111212211111111111111111111111111111", "positions_angstrom": [[1.078, 7.122, 11.763], [3.448, 6.848, 12.9], [9.461, 10.212, 11.115], [1.452, 0.411, 10.204], [10.003, 4.482, 11.122], [10.073, 3.573, 13.623], [4.453, 9.65, 7.148], [9.949, 0.672, 13.508], [8.537, 1.467, 6.7], [8.963, 6.815, 11.3], [2.4, 6.144, 11.862], [7.376, 3.233, 5.386], [0.946, 4.693, 7.388], [3.983, 2.178, 12.838], [5.815, 10.412, 10.861], [6.876, 3.673, 9.31], [5.668, 2.308, 6.912], [5.938, 10.272, 12.473], [1.836, 1.95, 10.594], [7.638, 4.477, 6.428], [7.522, 4.721, 10.352], [6.947, 2.128, 9.84], [7.037, 1.801, 6.172], [3.736, 7.984, 9.207], [2.624, 1.317, 15.464], [10.459, 10.312, 9.882], [4.227, 7.091, 6.8], [0.634, 2.072, 6.98], [2.06, 8.692, 7.282], [9.648, 8.615, 13.083], [1.804, 4.717, 12.395], [3.303, 5.888, 10.492], [2.671, 10.215, 15.396], [0.796, 2.374, 11.741], [5.642, 6.986, 17.387], [10.15, 5.696, 7.412], [10.076, 7.204, 12.448], [1.544, 3.213, 7.718], [5.978, 0.838, 9.559], [6.539, 0.26, 5.795], [0.088, 8.867, 9.114], [5.784, 6.479, 8.777], [7.687, 3.846, 7.926], [4.573, 2.698, 8.037], [5.004, 7.346, 12.758], [4.583, 6.789, 9.9], [0.469, 8.68, 7.532], [9.09, 5.178, 6.287], [5.455, 7.136, 11.206], [5.279, 3.87, 8.952], [5.216, 8.928, 13.034], [10.352, 9.984, 6.756], [3.291, 2.055, 11.351], [9.113, 10.092, 12.688], [9.738, 0.863, 8.887], [0.425, 3.841, 12.264], [5.798, 6.813, 7.17], [8.976, 5.471, 10.398], [4.536, 1.378, 8.993], [9.944, 0.983, 7.286], [3.575, 8.362, 7.618], [5.908, 6.456, 13.751], [6.461, 5.6, 6.341], [2.847, 1.975, 13.998], [6.073, 9.755, 7.011], [5.126, 1.039, 13.072], [9.519, 5.755, 8.905], [6.605, 8.215, 6.859], [3.15, 3.108, 7.377], [6.627, 10.364, 8.427], [1.504, 2.949, 9.305], [10.481, 7.232, 7.015], [4.651, 1.311, 23.796], [1.166, 2.846, 19.58], [1.149, 8.032, 25.186], [1.146, 9.286, 23.603], [9.303, 2.489, 18.304], [6.398, 5.448, 24.085], [3.9, 9.986, 18.11], [1.151, 6.561, 23.798], [6.397, 4.073, 25.556], [8.145, 9.288, 23.603], [9.898, 5.449, 24.086], [4.65, 2.781, 25.187], [8.48, 6.662, 16.202], [3.298, 9.536, 20.221], [1.241, 6.825, 21.548], [9.894, 1.188, 21.876], [8.148, 6.564, 23.796], [6.218, 2.928, 21.753], [1.638, 0.14, 19.752], [1.152, 4.035, 23.606], [6.552, 0.359, 22.033], [4.162, 5.7, 19.544], [8.123, 0.711, 17.852], [1.255, 1.469, 21.17], [2.659, 4.268, 20.089], [2.9, 1.633, 25.613], [2.898, 4.074, 25.564], [9.934, 3.78, 16.08], [6.698, 9.702, 20.35], [9.894, 1.634, 25.613], [2.9, 6.884, 25.614], [8.488, 3.78, 20.607], [7.944, 8.363, 21.028], [7.928, 1.956, 21.661], [3.585, 1.887, 16.607], [6.398, 9.324, 25.561], [8.149, 1.316, 23.787], [4.649, 6.563, 23.794], [2.96, 8.002, 21.525], [9.896, 0.198, 24.086], [4.55, 6.684, 21.275], [6.397, 6.882, 25.612], [9.898, 6.884, 25.612], [4.654, 9.287, 23.601], [4.646, 4.036, 23.605], [2.898, 0.198, 24.086], [3.006, 7.061, 16.469], [9.914, 5.974, 22.012], [1.148, 1.311, 23.803], [4.563, 1.96, 21.536], [4.65, 8.032, 25.185], [5.161, 8.359, 20.31], [2.899, 9.325, 25.554], [8.148, 2.782, 25.182], [2.709, 8.912, 16.913], [7.36, 9.262, 18.314], [8.148, 4.04, 23.6], [6.403, 1.631, 25.61], [8.148, 8.033, 25.187], [9.897, 4.076, 25.557], [6.401, 0.196, 24.085], [2.711, 2.858, 21.634], [2.127, 8.292, 18.915], [4.595, 1.435, 18.206], [8.125, 6.488, 21.325], [4.67, 4.436, 16.072], [1.148, 2.784, 25.19], [6.364, 1.436, 17.494], [2.899, 5.446, 24.09], [9.893, 9.326, 25.558], [2.496, 4.397, 17.916], [4.878, 0.459, 20.132], [7.497, 4.051, 14.561], [1.27, 5.695, 20.03], [0.777, 3.382, 17.614], [0.77, 9.364, 17.214], [7.839, 6.057, 19.387], [9.898, 2.02, 14.9], [7.505, 10.258, 12.896], [9.015, 5.212, 14.996], [8.518, 4.077, 18.852], [7.664, 1.019, 19.902], [0.269, 8.949, 18.934], [9.948, 4.944, 18.328], [4.248, 2.853, 19.615], [1.142, 1.908, 16.026], [4.082, 5.733, 17.429], [2.957, 5.51, 21.931], [9.665, 7.722, 18.46], [2.958, 0.351, 21.9], [9.738, 10.324, 19.036], [4.709, 3.617, 13.01], [0.339, 8.449, 20.679], [6.318, 5.926, 21.938], [7.515, 7.276, 17.783], [10.078, 6.161, 13.677], [8.834, 0.906, 16.076], [5.633, 4.628, 14.414], [7.161, 4.117, 17.861]]}, "structure_after_r2SCAN": {"cell_angstrom": [10.5, 10.5, 31.0], "elements": "O O O O O O O O O O Si O O Si O Si O Si Si Si O O Si O Si Si O O O O O O O O O Si Si Si Si O O O O Si Si Si Si O O O O O O Si O Si Si Si O Si Si O O O Si O O O O O O O O O Hf O O Hf O O O O Hf Hf O Hf Hf O O O O O O O Hf Hf Hf O O O Hf O O O O Hf O O O O O Hf Hf O O O O Hf O O O Hf Hf O O Hf Hf O O O Hf O Hf O O Hf Hf O Hf O Hf O O O O O Sn O O Sn O Sn Tc O Tc O O O Sn O O O O O O O Sn O O Sn O", "tags": "111111010110011001101100110001111110100000001100101011010100010101000000212212122222111121121111122112211112221212222211212122112222211111212211111111111111111111111111111", "positions_angstrom": [[1.057, 7.141, 11.697], [3.402, 6.922, 12.862], [9.431, 10.188, 11.088], [1.44, 0.408, 10.219], [9.995, 4.479, 11.102], [10.069, 3.587, 13.59], [4.453, 9.65, 7.148], [9.972, 0.653, 13.447], [8.537, 1.467, 6.7], [8.937, 6.804, 11.3], [2.386, 6.176, 11.824], [7.376, 3.233, 5.386], [0.946, 4.693, 7.388], [3.977, 2.211, 12.81], [5.805, 10.426, 10.868], [6.876, 3.673, 9.31], [5.668, 2.308, 6.912], [5.925, 10.304, 12.477], [1.832, 1.949, 10.586], [7.638, 4.477, 6.428], [7.511, 4.722, 10.356], [6.948, 2.128, 9.839], [7.037, 1.801, 6.172], [3.736, 7.984, 9.207], [2.581, 1.298, 15.392], [10.453, 10.307, 9.874], [4.227, 7.091, 6.8], [0.634, 2.072, 6.98], [2.06, 8.692, 7.282], [9.616, 8.606, 13.065], [1.798, 4.75, 12.374], [3.312, 5.888, 10.484], [2.682, 10.207, 15.296], [0.803, 2.385, 11.739], [5.622, 6.925, 17.453], [10.15, 5.696, 7.412], [10.073, 7.212, 12.411], [1.544, 3.213, 7.718], [5.978, 0.838, 9.559], [6.539, 0.26, 5.795], [0.088, 8.867, 9.114], [5.784, 6.479, 8.777], [7.687, 3.846, 7.926], [4.573, 2.698, 8.037], [4.968, 7.39, 12.748], [4.588, 6.794, 9.895], [0.469, 8.68, 7.532], [9.09, 5.178, 6.287], [5.441, 7.174, 11.206], [5.279, 3.87, 8.952], [5.202, 8.965, 13.046], [10.352, 9.984, 6.756], [3.29, 2.068, 11.329], [9.092, 10.08, 12.657], [9.738, 0.863, 8.887], [0.436, 3.86, 12.231], [5.798, 6.813, 7.17], [8.963, 5.469, 10.385], [4.536, 1.378, 8.993], [9.944, 0.983, 7.286], [3.575, 8.362, 7.618], [5.837, 6.487, 13.763], [6.461, 5.6, 6.341], [2.835, 2.015, 13.963], [6.073, 9.755, 7.011], [5.129, 1.085, 13.072], [9.519, 5.755, 8.905], [6.605, 8.215, 6.859], [3.15, 3.108, 7.377], [6.627, 10.364, 8.427], [1.504, 2.949, 9.305], [10.481, 7.232, 7.015], [4.531, 1.085, 23.663], [1.107, 2.713, 19.362], [1.028, 7.806, 25.053], [1.026, 9.06, 23.469], [9.12, 2.422, 18.16], [6.277, 5.222, 23.952], [3.854, 9.925, 17.986], [1.031, 6.335, 23.665], [6.277, 3.847, 25.422], [8.024, 9.062, 23.47], [9.778, 5.223, 23.952], [4.53, 2.554, 25.054], [8.297, 6.528, 16.061], [3.2, 9.417, 20.084], [1.11, 6.7, 21.431], [9.799, 1.075, 21.726], [8.028, 6.338, 23.662], [6.124, 2.786, 21.614], [1.515, 0.002, 19.617], [1.031, 3.809, 23.473], [6.458, 0.203, 21.904], [4.065, 5.62, 19.471], [7.989, 0.588, 17.715], [1.15, 1.33, 21.038], [2.581, 4.18, 19.986], [2.78, 1.407, 25.48], [2.778, 3.848, 25.431], [9.929, 3.751, 16.026], [6.575, 9.602, 20.192], [9.773, 1.408, 25.48], [2.78, 6.658, 25.48], [8.452, 3.628, 20.516], [7.854, 8.311, 20.875], [7.82, 1.8, 21.566], [3.443, 1.909, 16.593], [6.278, 9.098, 25.428], [8.028, 1.09, 23.654], [4.528, 6.337, 23.661], [2.815, 7.887, 21.373], [9.776, -0.028, 23.953], [4.436, 6.598, 21.213], [6.277, 6.656, 25.479], [9.778, 6.658, 25.478], [4.534, 9.061, 23.468], [4.525, 3.81, 23.471], [2.778, -0.028, 23.952], [3.051, 6.997, 16.33], [9.787, 5.866, 21.895], [1.027, 1.085, 23.669], [4.443, 1.855, 21.463], [4.53, 7.806, 25.052], [5.048, 8.262, 20.239], [2.778, 9.099, 25.421], [8.028, 2.556, 25.049], [2.702, 8.846, 16.775], [7.238, 9.181, 18.166], [8.028, 3.814, 23.467], [6.283, 1.405, 25.477], [8.027, 7.807, 25.054], [9.776, 3.85, 25.424], [6.28, -0.03, 23.952], [2.569, 2.739, 21.498], [2.073, 8.213, 18.731], [4.513, 1.378, 18.133], [8.008, 6.46, 21.28], [4.749, 4.387, 16.058], [1.028, 2.558, 25.057], [6.262, 1.389, 17.379], [2.779, 5.22, 23.957], [9.773, 9.099, 25.425], [2.437, 4.395, 17.798], [4.759, 0.379, 20.034], [7.5, 4.037, 14.409], [1.14, 5.546, 19.937], [0.801, 3.328, 17.466], [0.75, 9.307, 17.034], [7.878, 5.984, 19.338], [9.833, 1.996, 14.819], [7.494, 10.286, 12.898], [9.027, 5.172, 14.876], [8.474, 3.964, 18.788], [7.566, 0.914, 19.767], [0.195, 8.899, 18.728], [9.854, 4.861, 18.23], [4.167, 2.786, 19.537], [1.062, 1.832, 15.93], [4.077, 5.691, 17.37], [2.851, 5.382, 21.81], [9.578, 7.697, 18.179], [2.826, 0.216, 21.771], [9.655, 10.278, 18.837], [4.681, 3.662, 12.967], [0.231, 8.28, 20.435], [6.208, 5.809, 21.816], [7.512, 7.187, 17.722], [10.134, 6.178, 13.651], [8.7, 0.914, 15.944], [5.636, 4.638, 14.37], [6.996, 4.064, 17.988]]}, "run_times": ["melt and quench of 2 cells with the learned potential PET-MAD, 64 runs (171 atoms): 4,347 to 7,940 s each on 4 vCPUs (AMD EPYC).", "r²SCAN relaxation, 126 runs (171 atoms): 133 to 1,594 s each on 16 vCPUs (AMD EPYC, Intel Xeon).", "HSE06 single point, 4 runs (171 atoms): 742 to 1,314 s each on 16 vCPUs (AMD EPYC)."]}